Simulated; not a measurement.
{"material": "amorphous SiO₂/largely crystalline HfO₂ with an oxide layer of 50% In and 50% Th", "family": "dipole layers between amorphous silica and largely crystalline hafnia", "design": {"dopant": "Th", "codopant": "In", "share": 50}, "added_cations_1e14_per_cm2": {"In": 3.63, "Th": 3.63}, "method": "Learned potentials made this structure. NEP89 quenched the two films, and PET-MAD relaxed them, and then, with every mass set to 25 u, melted the middle of the stack at 5000 K, held it at 3200 K for 4.5 ps, cooled it to 1400 K in 9 ps and then to 100 K, and relaxed it. r²SCAN at 500 eV (PAW, Γ point, dipole correction) then relaxed it for up to 12 steps, towards 0.12 eV/Å. Atoms tagged 0 stayed where the potentials put them, and those tagged 2 moved as one body. The undoped stacks' and crystalline oxides' values were calculated beforehand in the DFT code, with the same PAW files. A threshold shift is the vacuum step of a blank, which is the same stack with a layer of HfO₂, less this stack's.", "check_against_measurements": "This method missed its check: for six elements, differences between mean shifts were 0.32 V off, where 0.25 was allowed and predicting no change gives 0.44. That supports a large change's direction, and not its size. The other quantities are unchecked. No measured shift was compared for In. No measured shift was compared for Th.", "limits": "There is no silicon channel, gate metal or fixed charge, and the layer was put at the interface by hand. The potentials have no explicit long-range electrostatics. PET-MAD's energies favour large dipoles more than r²SCAN's do, so it probably exaggerates differences between layers. The slab's free faces can set its gap. The melt's height is fixed by an assumed volume for each oxide, which the added thickness mostly repeats.", "note": "This is one small glass. Its step scatters from glass to glass by 0.6 to 1.2 V, depending on the layer, so only the mean of many is a prediction. A state's shares are as the DFT code divides it among the atoms, and another division would give other shares.", "zero_of_the_shifts": "The blank only adds HfO₂ to HfO₂, which should shift nothing, yet its vacuum step lies 0.26 ± 0.05 V from that of the stack with no layer, for an unknown cause. So the zero of these shifts is unsure by about that much, and those from the blank were mostly more negative than the measured ones. This layer's mean shift is negative from the blank and positive from the stack with no layer, so the calculation doesn't show which way it moves a threshold.", "threshold_shift_of_all_cells_V": {"mean": -0.2, "standard_error": 0.065, "cells": 126, "mean_from_the_stack_with_no_layer": 0.063}, "r2SCAN": {"vacuum_step_hafnia_less_silica_eV": -2.515, "slab_gap_eV": 3.055, "highest_filled_state_shares": {"O": 0.92, "Si": 0.0, "Hf": 0.0, "Th": 0.06, "In": 0.01}, "lowest_empty_state_shares": {"O": 0.42, "Si": 0.0, "Hf": 0.58, "Th": 0.0, "In": 0.0}, "threshold_shift_V": 1.087, "largest_force_left_eV_per_angstrom": 0.105, "dopants": {"In": {"effective_coordination_number": 4.32, "oxygen_bond_angstrom": 2.109, "share_of_its_oxygens_on_Si": 0.61, "share_of_its_oxygens_on_Hf": 0.28}, "Th": {"effective_coordination_number": 5.44, "oxygen_bond_angstrom": 2.354, "share_of_its_oxygens_on_Si": 0.45, "share_of_its_oxygens_on_Hf": 0.45}}, "Si_O_Si_bridges": 39, "oxygens_on_one_Si": 18, "O_O_bonds": 0}, "structure_from_the_learned_potentials": {"cell_angstrom": [10.5, 10.5, 30.0], "elements": "O Si Si Si O O O Si O O O Si Si O Si O Si Si Si O Si O O Si O O O Si Si O O O O O Si O O Si O O Si O O O O Si O O Si O O O O Si O Si O O O Si Si O O Si O O O O O O O O O O O O O O O Hf O O O Hf O O O Hf O O Hf O Hf O O O O Hf O O O Hf O O Hf O O Hf Hf Hf O O O Hf O Hf O O O O O Hf Hf Hf Hf O O O Hf Hf O O Hf O O O Hf Hf Hf O Hf O O O Th O O O In O O O O In In In O O Th O O O Th O Th O", "tags": "0011110000011011100100011010011000111010011111001101010011111000110111101221211111121212122121112112222112212112212122121212211112221222112122211111111111111111111111", "positions_angstrom": [[3.377, 3.662, 6.158], [4.443, 4.417, 7.141], [7.297, 6.739, 9.209], [3.182, 1.351, 14.487], [7.472, 4.736, 12.745], [7.841, 8.545, 16.277], [4.053, 10.207, 8.606], [3.452, 9.07, 7.603], [10.32, 10.194, 5.971], [0.429, 7.787, 7.254], [9.6, 4.135, 7.469], [1.273, 10.126, 12.886], [5.323, 0.275, 9.416], [0.727, 4.237, 5.514], [6.306, 5.139, 11.709], [5.543, 1.853, 9.137], [0.793, 7.413, 11.691], [1.226, 7.245, 8.603], [0.24, 4.218, 8.588], [3.946, 6.67, 14.755], [5.361, 7.169, 7.086], [0.87, 9.965, 8.426], [9.397, 2.346, 5.48], [7.963, 9.35, 10.072], [0.575, 1.485, 10.226], [4.699, 8.564, 6.699], [9.182, 2.375, 11.993], [9.644, 3.925, 5.882], [10.428, 0.563, 9.101], [10.172, 10.245, 12.981], [9.166, 10.366, 9.81], [4.219, 6.012, 7.019], [7.773, 5.666, 8.113], [6.551, 6.678, 6.094], [3.58, 1.069, 11.619], [5.7, 3.879, 10.875], [10.23, 3.859, 10.065], [0.819, 9.331, 6.926], [6.323, 7.619, 14.071], [2.749, 7.837, 8.441], [1.814, 3.294, 6.36], [9.777, 7.291, 12.256], [4.132, 1.252, 13.144], [8.042, 5.841, 15.058], [3.549, 2.412, 10.731], [4.831, 7.165, 13.47], [6.019, 4.172, 6.749], [0.948, 5.666, 8.699], [8.364, 4.544, 14.087], [8.352, 7.943, 9.358], [9.992, 1.498, 7.848], [7.55, 9.122, 11.602], [1.41, 1.772, 5.95], [4.744, 3.088, 9.845], [2.364, 9.515, 6.475], [7.235, 5.285, 6.604], [4.712, 8.503, 16.927], [4.858, 0.19, 11.016], [0.797, 7.778, 10.1], [0.032, 2.695, 11.185], [8.683, 3.378, 18.347], [4.112, 3.984, 8.666], [5.928, 7.349, 8.614], [10.37, 1.303, 6.266], [7.0, 6.116, 10.647], [1.206, 3.075, 12.242], [1.483, 3.366, 7.958], [7.936, 3.051, 14.658], [6.676, 9.973, 9.257], [5.203, 4.243, 16.23], [5.062, 5.854, 12.489], [8.346, 4.826, 5.487], [4.307, 2.156, 17.932], [3.393, 5.355, 22.702], [10.392, 0.104, 22.699], [3.672, 0.022, 19.212], [6.891, 7.882, 22.512], [4.736, 3.828, 20.285], [0.658, 6.731, 17.875], [3.33, 9.028, 20.523], [5.518, 8.981, 20.623], [2.068, 9.574, 17.029], [6.607, 10.338, 18.471], [10.392, 3.881, 24.088], [8.657, 4.638, 17.356], [8.641, 2.587, 24.459], [9.962, 10.452, 18.317], [1.642, 1.217, 22.982], [4.35, 8.507, 12.72], [5.141, 7.839, 24.467], [3.393, 3.879, 24.085], [1.386, 9.421, 20.638], [5.144, 1.216, 22.982], [3.883, 0.601, 15.669], [1.699, 5.407, 20.893], [5.304, 1.29, 20.895], [3.391, 2.628, 22.498], [6.804, 0.037, 20.385], [2.423, 3.655, 19.19], [1.646, 5.027, 24.519], [3.392, 0.101, 22.696], [8.642, 6.473, 22.999], [1.641, 2.587, 24.453], [8.343, 8.914, 20.228], [4.679, 10.457, 17.329], [8.642, 10.284, 24.516], [10.393, 5.357, 22.706], [6.912, 7.427, 20.174], [10.391, 9.136, 24.094], [0.776, 0.486, 16.795], [5.323, 6.151, 20.862], [5.142, 2.586, 24.454], [10.385, 2.632, 22.501], [3.455, 5.472, 19.818], [5.143, 5.026, 24.518], [10.045, 9.99, 20.255], [10.383, 7.884, 22.513], [8.639, 7.84, 24.474], [8.661, 0.909, 20.878], [6.891, 2.63, 22.499], [6.618, 6.752, 18.405], [8.642, 1.22, 22.984], [6.585, 4.327, 20.845], [5.144, 6.468, 22.995], [6.894, 3.879, 24.087], [1.726, 1.728, 20.8], [1.766, 4.989, 15.97], [7.434, 3.451, 19.394], [3.132, 3.655, 16.874], [3.392, 9.135, 24.091], [6.894, 5.355, 22.704], [1.643, 10.282, 24.513], [0.875, 3.564, 20.567], [5.141, 10.282, 24.514], [1.639, 7.84, 24.466], [8.644, 5.028, 24.52], [8.019, 10.408, 16.878], [3.667, 2.048, 19.83], [6.892, 9.134, 24.093], [0.13, 7.419, 15.175], [1.642, 6.47, 22.996], [6.893, 0.102, 22.699], [3.39, 7.88, 22.511], [8.078, 5.929, 20.799], [2.347, 7.356, 16.803], [7.482, 10.349, 13.982], [2.989, 2.934, 14.794], [3.627, 5.49, 17.822], [8.902, 1.314, 13.686], [10.019, 3.302, 19.256], [3.18, 7.472, 19.432], [1.658, 6.088, 12.006], [1.515, 8.552, 12.658], [6.59, 2.799, 16.276], [10.043, 5.8, 16.396], [5.952, 9.732, 12.796], [8.29, 2.079, 17.446], [2.202, 0.286, 11.714], [6.066, 6.708, 16.32], [9.99, 4.57, 14.088], [9.61, 0.382, 15.619], [1.792, 0.465, 14.25], [8.854, 8.237, 13.994], [1.625, 2.19, 17.005], [1.703, 4.692, 13.644], [6.329, 0.753, 16.223]]}, "structure_after_r2SCAN": {"cell_angstrom": [10.5, 10.5, 30.0], "elements": "O Si Si Si O O O Si O O O Si Si O Si O Si Si Si O Si O O Si O O O Si Si O O O O O Si O O Si O O Si O O O O Si O O Si O O O O Si O Si O O O Si Si O O Si O O O O O O O O O O O O O O O Hf O O O Hf O O O Hf O O Hf O Hf O O O O Hf O O O Hf O O Hf O O Hf Hf Hf O O O Hf O Hf O O O O O Hf Hf Hf Hf O O O Hf Hf O O Hf O O O Hf Hf Hf O Hf O O O Th O O O In O O O O In In In O O Th O O O Th O Th O", "tags": "0011110000011011100100011010011000111010011111001101010011111000110111101221211111121212122121112112222112212112212122121212211112221222112122211111111111111111111111", "positions_angstrom": [[3.377, 3.662, 6.158], [4.443, 4.417, 7.141], [7.303, 6.743, 9.198], [3.179, 1.244, 14.411], [7.475, 4.675, 12.697], [7.855, 8.375, 16.184], [4.053, 10.207, 8.606], [3.452, 9.07, 7.603], [10.32, 10.194, 5.971], [0.429, 7.787, 7.254], [9.6, 4.135, 7.469], [1.274, 10.062, 12.776], [5.355, 0.262, 9.365], [0.727, 4.237, 5.514], [6.327, 5.099, 11.652], [5.555, 1.839, 9.086], [0.81, 7.34, 11.65], [1.226, 7.245, 8.603], [0.24, 4.218, 8.588], [3.932, 6.553, 14.663], [5.361, 7.169, 7.086], [0.87, 9.965, 8.426], [9.397, 2.346, 5.48], [7.968, 9.346, 10.02], [0.592, 1.471, 10.22], [4.699, 8.564, 6.699], [9.135, 2.348, 11.924], [9.644, 3.925, 5.882], [10.428, 0.563, 9.101], [10.174, 10.185, 12.826], [9.172, 10.366, 9.809], [4.219, 6.012, 7.019], [7.773, 5.666, 8.113], [6.551, 6.678, 6.094], [3.612, 0.998, 11.553], [5.743, 3.837, 10.821], [10.231, 3.85, 10.062], [0.819, 9.331, 6.926], [6.307, 7.524, 13.996], [2.749, 7.837, 8.441], [1.814, 3.294, 6.36], [9.796, 7.167, 12.201], [4.144, 1.152, 13.089], [8.033, 5.713, 15.021], [3.582, 2.369, 10.713], [4.815, 7.089, 13.39], [6.019, 4.172, 6.749], [0.948, 5.666, 8.699], [8.364, 4.436, 14.027], [8.369, 7.94, 9.317], [9.992, 1.498, 7.848], [7.545, 9.104, 11.546], [1.41, 1.772, 5.95], [4.762, 3.06, 9.81], [2.364, 9.515, 6.475], [7.235, 5.285, 6.604], [4.712, 8.347, 16.848], [4.913, 0.153, 10.971], [0.794, 7.786, 10.089], [0.009, 2.667, 11.159], [8.712, 3.193, 18.209], [4.112, 3.984, 8.666], [5.928, 7.349, 8.614], [10.37, 1.303, 6.266], [7.032, 6.117, 10.64], [1.175, 2.987, 12.24], [1.483, 3.366, 7.958], [7.916, 2.94, 14.572], [6.708, 9.97, 9.172], [5.216, 4.123, 16.124], [5.056, 5.792, 12.401], [8.346, 4.826, 5.487], [4.35, 2.031, 17.81], [3.406, 5.19, 22.563], [10.404, -0.061, 22.56], [3.681, -0.11, 19.101], [6.904, 7.718, 22.373], [4.758, 3.69, 20.155], [0.673, 6.573, 17.802], [3.338, 8.898, 20.414], [5.536, 8.834, 20.494], [2.047, 9.444, 16.966], [6.631, 10.158, 18.338], [10.405, 3.716, 23.949], [8.728, 4.47, 17.262], [8.654, 2.423, 24.32], [9.958, 10.314, 18.172], [1.655, 1.053, 22.843], [4.331, 8.445, 12.672], [5.154, 7.675, 24.328], [3.406, 3.715, 23.946], [1.396, 9.289, 20.534], [5.157, 1.052, 22.843], [3.843, 0.443, 15.578], [1.717, 5.249, 20.778], [5.319, 1.135, 20.762], [3.404, 2.464, 22.359], [6.82, -0.111, 20.237], [2.447, 3.52, 19.053], [1.659, 4.863, 24.38], [3.405, -0.063, 22.557], [8.655, 6.308, 22.86], [1.654, 2.422, 24.313], [8.364, 8.766, 20.109], [4.679, 10.297, 17.216], [8.655, 10.119, 24.377], [10.406, 5.192, 22.567], [6.934, 7.288, 20.039], [10.404, 8.972, 23.955], [0.792, 0.359, 16.648], [5.338, 6.011, 20.746], [5.155, 2.421, 24.315], [10.398, 2.468, 22.362], [3.47, 5.343, 19.692], [5.156, 4.862, 24.378], [10.053, 9.854, 20.096], [10.396, 7.719, 22.374], [8.652, 7.676, 24.335], [8.672, 0.761, 20.744], [6.904, 2.466, 22.36], [6.624, 6.516, 18.327], [8.654, 1.056, 22.845], [6.604, 4.19, 20.693], [5.157, 6.304, 22.856], [6.906, 3.715, 23.948], [1.752, 1.586, 20.671], [1.754, 4.849, 15.891], [7.475, 3.304, 19.274], [3.137, 3.541, 16.77], [3.405, 8.971, 23.952], [6.907, 5.191, 22.565], [1.656, 10.118, 24.374], [0.899, 3.405, 20.406], [5.154, 10.118, 24.374], [1.652, 7.676, 24.327], [8.657, 4.864, 24.381], [8.014, 10.261, 16.71], [3.695, 1.907, 19.682], [6.905, 8.97, 23.954], [0.148, 7.301, 15.102], [1.655, 6.305, 22.857], [6.906, -0.062, 22.56], [3.403, 7.716, 22.371], [8.114, 5.805, 20.706], [2.337, 7.233, 16.712], [7.504, 10.248, 13.948], [3.022, 2.825, 14.726], [3.646, 5.375, 17.709], [8.907, 1.224, 13.583], [10.04, 3.042, 19.123], [3.194, 7.337, 19.35], [1.695, 6.025, 11.937], [1.506, 8.478, 12.637], [6.562, 2.653, 16.172], [10.064, 5.665, 16.296], [5.954, 9.648, 12.762], [8.275, 1.911, 17.316], [2.242, 0.194, 11.625], [6.076, 6.558, 16.213], [9.991, 4.463, 14.06], [9.621, 0.201, 15.481], [1.767, 0.399, 14.156], [8.901, 8.153, 13.919], [1.65, 2.042, 16.917], [1.722, 4.62, 13.576], [6.292, 0.608, 16.116]]}, "run_times": ["melt and quench of 2 cells with the learned potential PET-MAD, 64 runs (166 atoms): 2,127 to 7,478 s each on 4 vCPUs (AMD EPYC, Intel Xeon).", "r²SCAN relaxation, 128 runs (166 atoms): 109 to 1,569 s each on 16 vCPUs (AMD EPYC, Intel Xeon).", "HSE06 single point, 4 runs (166 atoms): 486 to 1,029 s each on 16 vCPUs (AMD EPYC, Intel Xeon)."]}